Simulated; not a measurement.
{"formula": "Na2BiCl6", "space_group": "C2/m", "property": "magnetic ground state among collinear orders", "method": {"name": "r²SCAN+rVV10", "program": "dft", "known_error": "On insulators without a U in our tests, it told rightly whether a magnet has a net moment or is an antiferromagnet in 124 of 135, missed measured ordered moments by 0.4 μB on average, and gave an order to 9 of 22 that really have none. Its competing phases and elements may have used any of our builds. Put on one zero, their energies agreed within 0.13 meV per atom in nine of ten, but about one magnetic run in fifty ended in another state."}, "notes": ["The moments are spins alone, and a site's is that within a sphere whose radius is about 0.4 of its atom's shortest bond.", "A label such as Cl1 counts that element's sites, in the structure's order.", "The values leave out spin–orbit coupling."], "caution": "Some of these results are doubtful; see the notes after them.", "values": {"magnetic_order": "antiferromagnetic", "kind_of_order_is_decided_in_this_method": true, "net_moment_μB_per_formula_unit": 0.0, "site_moments_μB": {"Bi": [0.12, -0.12], "Cl1": [0.12, -0.12], "Cl2": [0.11, -0.11]}, "list_of_orders": [{"order": "the ground state's order (spins opposed in all of the Cl1–Cl1 pairs at 3.61 Å, all of the Cl2–Cl2 pairs at 3.75 Å and none at 3.77 Å)", "energy_meV_per_magnetic_atom": -1.5}, {"order": "spins opposed in none of the Cl1–Cl1 pairs at 3.61 Å, half of the Cl2–Cl2 pairs at 3.75 Å and none at 3.77 Å", "energy_meV_per_magnetic_atom": -1.3}, {"order": "spins opposed in all of the Cl1–Cl1 pairs at 3.61 Å, none of the Cl2–Cl2 pairs at 3.75 Å and none at 3.77 Å", "energy_meV_per_magnetic_atom": -1.1}, {"order": "parallel spins", "energy_meV_per_magnetic_atom": 0}]}, "structure": {"cell": {"a": 6.915, "b": 11.996, "c": 6.23, "beta": 112}, "sites": [["Na", "4g", 0, 0.3323, 0], ["Bi", "2a", 0, 0, 0], ["Cl", "4i", 0.2329, 0, 0.7532], ["Cl", "8j", 0.2418, 0.1568, 0.2557]], "relaxed_in": "r²SCAN+rVV10", "starting_structure": "a calculated one from the Alexandria database"}, "ground_state": {"method": "r²SCAN+rVV10", "program": "dft", "energy_above_hull_meV_per_atom": 60}, "notes_on_the_results": {"notes": ["By their coarse meshes of k-points, the list's energies can be several meV off.", "The crystal's relaxation began in space group P-1 with 9 atoms in the primitive cell, and ended within 0.03 Å of the higher symmetry of space group C2/m.", "Spins are parallel out to 2.62 Å, and opposed in all of the Cl1–Cl1 pairs at 3.57 Å and in half of the Cl1–Cl2 pairs at 3.64 Å. Each spin is spread over several atoms or lies between them. The spin density's absolute value adds up to 1.03 μB per formula unit, and the moments within atomic spheres, without their signs, to 0.78. The state that counts as parallel spins has a net moment of 1.00 μB per formula unit.", "This is the lowest state found from 11 collinear starts. The list's distances and energies, per Bi or Cl atom, are from rougher runs with fewer k-points, on the structure relaxed from parallel spins. With the two compared states relaxed and with the full k-points, this state lies 1.6 meV per Bi or Cl atom below parallel spins. The list leaves out the starts that lost their opposed spins, or that were compared only on other k-points, and some higher states.", "In r²SCAN+rVV10, a gap as narrow as this crystal's is often half the real one, or less.", "By the formula's charges, its Bi has a partly filled s shell, so in the real crystal those ions may split into two valences, and have no moments. In our tests the lowest forms of BaBiO₃, SrBiO₃ and BiO₂ had two Bi sites and no moments."]}}